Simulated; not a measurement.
{"formula": "Ta6VAl", "space_group": "Pm-3", "property": "electric field gradients and quadrupole couplings", "method": {"name": "r²SCAN", "program": "dft", "known_error": "In our tests on 74 crystals, none a known magnet or with a U, 83 quadrupole couplings lay typically 10% from the measured ones, but small ones can be far off, and in four salts with nearly degenerate d orbitals Fe's Mössbauer splittings were mostly 1.6 to 3 times too large."}, "notes": ["The gradients are for atoms at rest. Vzz is the tensor's principal value of largest size. A coupling is the size of eQVzz/h, for the isotope's tabulated quadrupole moment Q (Stone, IAEA, INDC(NDS)-0833, 2021).", "Spin–orbit coupling is left out, which can move the gradients at and beside Ta. In our tests it moved some heavy elements' by next to nothing, and Bi's in Bi₂Se₃ by over half.", "The gradients are those of the magnetic state, whose order, uneven filling of the orbitals or slight distortion can give a site a gradient or an asymmetry that the structure's symmetry forbids. Where it makes a site's atoms differ, the largest is given. An NQR line leaves out the hyperfine field of that order, which would split it.", "The remaining notes are on the crystal's structure and ground state.", "r²SCAN can give a metal moments that are too large, or that the real one lacks, and can choose the wrong order."], "structure": {"cell": {"a": 5.17}, "sites": [["Ta", "6f", 0.247, 0, 0.5], ["V", "1a", 0, 0, 0], ["Al", "1b", 0.5, 0.5, 0.5]], "relaxed_in": "r²SCAN", "starting_structure": "a calculated one from the Alexandria database"}, "values": {"sites": {"Ta": {"Vzz_1e21_V_per_m2": 28.4, "asymmetry": 0.71, "Vzz_axis": "along ⟨100⟩ (towards a neighbouring Ta)", "isotope": "181Ta", "quadrupole_coupling_size_MHz": 2179, "highest_NQR_line_MHz": 442}, "V": {"Vzz_1e21_V_per_m2": 0.0}, "Al": {"Vzz_1e21_V_per_m2": 0.0}}}, "ground_state": {"method": "r²SCAN", "program": "dft", "energy_above_hull_meV_per_atom": 57, "magnetic_order": "ferromagnetic"}, "notes_on_the_results": {"notes": ["By Löwdin's projections, Ta's d orbitals hold 4.16 electrons, and dxy + dx²−y² − (dxz + dyz)/2 − dz² is −0.20, with z along the axis of Vzz. These counts move charge from anions to cations, so they compare only between sites with like neighbours, and to about 0.03 electron. A positive imbalance makes Vzz more positive, but uneven p orbitals, which aren't counted, often outweigh it."]}, "run_times": {"this_property": ["r²SCAN single point with electric field gradients, 2 runs (8 atoms, spin-polarised): 26 s (1,372 k-points) and 33 s (2,662 k-points) on 16 vCPUs (AMD EPYC).", "r²SCAN single point (8 atoms, 1,024 k-points, spin-polarised): 64 s on 4 vCPUs (AMD EPYC).", "Together these used 20 vCPU-minutes."]}}